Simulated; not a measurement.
{"formula": "ScMg6Ag", "space_group": "P4/mmm", "property": "orbital make-up of the electronic states", "method": {"name": "r²SCAN, with Löwdin's projections of the states", "program": "our DFT code", "known_error": "In our tests on 61 crystals, our DFT code and VASP agreed within 0.05 eV on a centre and 1 point on a share nine times in ten, but another choice of orbitals often changes a share by 10 to 60% of itself, and typically moves a centre by 0.1 eV, or by 0.3 for an early metal's d and 0.7 for a metal's p."}, "notes": ["Our DFT code projects the states on free atoms' orbitals, made orthogonal by Löwdin's method, and our own script averages over energy, so counts and shares are approximate.", "A shell's centre is the mean energy of the middle 80% of its filled states, over all its element's atoms, and its marks are the means around their 10% and 90% points. Its count includes its share of the bonds, so a formally empty shell has one too.", "Energies are from the Fermi level, and states are counted down to −12 eV, or −17 for Sc 3d. A shell may have gaps between its marks, so its centre is a mean and needn't be a level. Weight in a distant band can pull a mark far out, and the centre too.", "Densities of states are of both spins, and are converged to about 5%, except beside narrow peaks and in dips. Those at the Fermi level are averaged over about 0.1 eV, so beside a steep edge they take in its tail.", "The d shell of Sc is wide enough to take in part of the neighbours' states, so its weight in the filled states and at the Fermi level can be too high."], "caution": "Some of these results are doubtful; see the notes after them.", "structure": {"cell": {"a": 4.701, "c": 7.696}, "sites": [["Sc", "1a", 0, 0, 0], ["Mg", "1c", 0.5, 0.5, 0], ["Mg", "1d", 0.5, 0.5, 0.5], ["Mg", "4i", 0, 0.5, 0.2703], ["Ag", "1b", 0, 0, 0.5]], "relaxed_in": "r²SCAN", "starting_structure": "a calculated one from the Alexandria database"}, "values": {"filled_shells": {"Sc 3d": {"electrons_per_atom": 2.3, "centre_eV": -0.96, "lower_mark_eV": -2.8, "upper_mark_eV": -0.2}, "Ag 4d": {"electrons_per_atom": 9.9, "centre_eV": -5.24, "lower_mark_eV": -5.5, "upper_mark_eV": -4.8}}, "states_at_the_fermi_level_per_eV_per_atom": 0.41, "mean_states_per_eV_per_atom_in_ranges_from_the_fermi_level": {"−1.5 to 0 eV": 0.47, "−0.3 to 0 eV": 0.45, "0 to 0.3 eV": 0.42, "0 to 1.5 eV": 0.55}, "shares_at_the_fermi_level_percent": {"Sc 3d": 46, "Ag 4d": 1, "the rest": 53}, "states_at_the_fermi_level_per_eV_per_atom_of_its_element": {"Sc 3d": 1.51, "Ag 4d": 0.03}}, "ground_state": {"method": "r²SCAN", "program": "our DFT code", "energy_above_hull_meV_per_atom": 39, "magnetic_order": "none"}, "notes_on_the_results": {"notes": ["Within 1.5 eV of the Fermi level the density of states, per eV and atom and averaged over about 0.1 eV, is highest (0.71) at the upper end of that range. Within 1.5 eV of the Fermi level it is lowest (0.40) at +0.05 eV.", "The rest of the states lies in shells that aren't named, such as most elements' outer s, or in no orbital, as between the atoms. At the Fermi level it is so large that the named shells are a poor description. Most metals' empty p shells aren't projected on, so their neighbours' counts and shares take in part of that weight.", "The remaining notes are on the crystal's structure and ground state.", "The crystal's relaxation moved far from the starting structure."]}, "run_times": {"this_property": ["Our DFT code, r²SCAN single point with density of states (8 atoms, 320 k-points, 1,764-point k-mesh for the density of states): 9 s on 16 vCPUs (AMD EPYC)."]}}